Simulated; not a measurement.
{"material": "amorphous Sn₄₃In₃₃Ga₂₄ oxide", "nominal_atomic_percent": {"Ga": 8.84, "In": 12.15, "O": 63.17, "Sn": 15.84}, "how_its_cells_were_made": "The learned potential PET-MAD-S 1.6 cooled 6 melts of about 101 atoms (starting temperature 3400 to 4000 K) at 75 to 88 K/ps, with its pressure corrected to DFT's, to 45% of their starting temperature, and then to 300 K in a few ps. VASP, in r²SCAN+rVV10 without spin, then relaxed each glass's atoms and volume at 0 K. Springs kept the hot anions from pairing. So fast a quench leaves more disorder than a real glass has, and the composition may really crystallise or unmix.", "cell": "Number 2 of 6. One cell's values scatter about the glass's.", "atoms_in_the_cell": {"Ga": 9, "In": 11, "O": 62, "Sn": 16}, "structure": {"method": "A learned potential's quench, last relaxed in r²SCAN+rVV10 by our DFT code.", "cubic_cell_side_angstrom": 10.707, "positions_angstrom": {"Ga": [[7.36, 6.82, 1.58], [4.25, 3.64, 9.21], [0.88, 2.76, 0.63], [9.27, 0.37, 6.76], [4.15, 6.13, 7.28], [9.29, 9.0, 1.2], [6.51, 9.05, 6.54], [3.38, 0.38, 0.24], [1.17, 3.35, 3.91]], "In": [[4.24, 0.64, 7.9], [0.04, 5.99, 2.63], [2.23, 8.11, 1.02], [7.69, 10.0, 9.54], [8.61, 3.85, 5.32], [6.44, 1.09, 5.02], [0.49, 5.71, 6.0], [3.38, 4.57, 2.05], [8.38, 1.02, 2.34], [8.19, 4.1, 10.6], [9.46, 8.78, 4.7]], "O": [[5.08, 5.46, 2.87], [8.47, 5.85, 9.5], [10.34, 4.4, 4.13], [2.23, 9.78, 10.46], [4.96, 2.8, 7.52], [9.18, 7.26, 1.85], [3.72, 7.86, 7.74], [0.81, 1.74, 9.59], [5.49, 2.89, 4.66], [6.16, 7.87, 0.49], [7.53, 5.01, 1.58], [8.72, 2.86, 9.03], [10.59, 10.17, 0.61], [6.74, 8.56, 8.34], [2.09, 10.61, 7.8], [3.11, 4.2, 10.7], [2.18, 6.62, 2.7], [7.93, 1.81, 6.45], [3.2, 4.82, 8.21], [8.05, 9.88, 5.82], [10.69, 1.72, 6.8], [10.27, 1.9, 1.72], [0.69, 6.78, 0.14], [7.89, 2.52, 3.76], [5.09, 3.11, 1.66], [4.63, 9.92, 9.47], [7.66, 10.05, 1.0], [7.25, 4.48, 6.98], [5.58, 6.21, 8.54], [6.79, 7.81, 3.06], [9.91, 4.36, 6.93], [1.14, 4.15, 1.97], [3.02, 3.34, 3.65], [0.64, 8.65, 8.52], [7.31, 5.16, 4.27], [1.77, 3.99, 5.76], [3.21, 1.62, 6.17], [4.57, 8.0, 4.82], [1.98, 7.18, 5.71], [1.4, 9.18, 2.77], [2.54, 9.71, 5.36], [2.14, 1.38, 1.3], [0.93, 1.45, 4.06], [5.49, 10.55, 6.42], [3.98, 1.8, 9.79], [0.38, 4.14, 9.99], [9.02, 8.46, 10.11], [4.54, 5.34, 5.71], [3.41, 6.98, 10.37], [6.58, 1.06, 9.15], [10.27, 6.98, 4.47], [10.66, 10.01, 5.95], [6.75, 7.29, 6.06], [9.58, 10.06, 2.98], [0.9, 6.13, 8.17], [6.09, 3.65, 9.74], [7.6, 2.33, 0.95], [9.21, 7.19, 7.29], [9.4, 0.05, 8.57], [5.0, 0.32, 1.15], [6.65, 0.02, 3.31], [3.93, 8.8, 2.25]], "Sn": [[6.42, 3.82, 2.98], [5.8, 6.52, 4.43], [1.49, 0.7, 5.85], [3.76, 3.45, 5.54], [10.09, 7.12, 9.12], [2.01, 8.66, 7.06], [0.71, 0.32, 2.33], [2.81, 8.21, 3.97], [4.97, 7.97, 9.49], [10.57, 3.07, 8.3], [7.47, 6.33, 7.74], [5.82, 1.9, 0.22], [1.98, 5.57, 9.76], [6.96, 2.76, 7.99], [5.85, 9.38, 2.05], [0.58, 10.46, 9.42]]}}, "density": {"method": "The volume that VASP's r²SCAN+rVV10 gave after the learned potential's quench.", "known_error": "It was 4% from the measured density (root mean square) in 45 oxide glasses and dense films.", "g_per_cm3": 6.47}, "thermal_conductivity": {"method": "Calculated by the harmonic theory of Allen and Feldman, in r²SCAN+rVV10 without spin, by our plane-wave PAW DFT code. That relaxed the cell's atoms again at its volume, to 0.003 eV/Å, and found its force constants by perturbation theory, at 500 eV and Γ. They were interpolated to 4×4×4 wavevectors, with the long-ranged forces of the Born charges. A mode's diffusivity sums its couplings to the others by the heat flux, and we gave that sum's delta function a Gaussian's standard deviation of 1.1 meV, which is four spacings of the lower half of the modes. The modes have Bose–Einstein statistics, and the structure is frozen at every temperature. Anharmonicity, the long free paths of sound waves, any electrons' heat and a film's interfaces are left out.", "known_error": "It usually reads low, and it failed its check on films. For about 55 bulk oxide glasses at room temperature, it gave a median 0.8 of the measured value, and 0.65 to 1.1 for eight in ten. About a quarter of those were measured as diffusivities, which we multiplied by our own heat capacities. For 19 oxide and nitride films the median was 0.8 too, but that range was 0.5 to 1.6, and it predicted the changes between one laboratory's films no better than assuming none. In–Zn and In–Ga–Zn oxides read 0.45 to 0.75, and no oxide of Hf or Zr could be checked. Other temperatures are nearly unchecked, and the cold values can be much lower still, as Si₃N₄'s was at 100 K.", "at_300_k_w_per_m_k": 0.839, "along_x_y_and_z_at_300_k_w_per_m_k": [0.808, 0.876, 0.834], "by_temperature_w_per_m_k": {"100 K": 0.45, "150 K": 0.604, "200 K": 0.711, "250 K": 0.786, "300 K": 0.839, "400 K": 0.905, "500 K": 0.941, "600 K": 0.962}}, "dielectric_response": {"method": "Perturbation theory in r²SCAN+rVV10 by our DFT code, on a shifted 2×2×2 mesh, with the ions' part from the harmonic modes at Γ. One soft mode can dominate that part in a cell.", "known_error": "These weren't themselves checked against measurements. In 356 oxide cells both constants were a median 2% above those of a method in VASP, whose static constant erred by about 25% against measured oxides. That one was 1.6 to 1.8 times too high for five of nine films with much La or Zr, and only 0.4 to 0.6 of the four highest measured constants, those of Nb₂O₅, SrTa₂O₆, LaLuO₃ and a bismuth borate.", "electronic_dielectric_constant": 4.21, "static_dielectric_constant": 16.1, "mean_born_charges_e": {"Ga": 3.03, "In": 3.37, "O": -2.09, "Sn": 4.08}}, "run_times": ["r²SCAN+rVV10 relaxation, perturbation theory with a field and Allen–Feldman sums in our DFT code (98 atoms): 658 s on 16 vCPUs (AMD EPYC)."]}